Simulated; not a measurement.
{"formula": "RbCoMoCl6", "space_group": "C2", "property": "orbital make-up of the electronic states", "method": {"name": "r²SCAN+U+rVV10 (U = 2.3 eV on Co and 2.7 eV on Mo), with Löwdin's projections of the states", "program": "our DFT code", "known_error": "In our tests on eleven compounds of Cr to Ni, VASP's U, which acts on other orbitals than our DFT code's, gave the d states 1 to 9 points more of the valence edge, in one made the lowest empty state another band's, and moved the d states' centre up by up to 0.4 eV and the anion's p down by up to 0.6 in the five where those were compared, while another choice of orbitals often changes a share by 10 to 60% of itself."}, "notes": ["Our DFT code projects the states on free atoms' orbitals, made orthogonal by Löwdin's method, and our own script averages over energy, so counts and shares are approximate.", "A shell's centre is the mean energy of the middle 80% of its filled states, over all its element's atoms, and its marks are the means around their 10% and 90% points. Its count includes its share of the bonds, so a formally empty shell has one too.", "Energies are from the valence-band top, and states are counted down to −12 eV, or −17 for Rb 4p, Mo 4d and Cl 3p. A shell may have gaps between its marks, so its centre is a mean and needn't be a level. Weight in a distant band can pull a mark far out, and the centre too.", "The U lowers the filled states of the shell that it acts on and raises the empty ones, so these figures depend on its size.", "The shares of the highest filled and the lowest empty state are means over any states that are degenerate with them. Those within 0.3 eV can differ, since a flatter band nearby can outweigh that state.", "The rest of the states lies in shells that aren't named, such as most elements' outer s, or in no orbital, as between the atoms. Most metals' empty p shells aren't projected on, so their neighbours' counts and shares take in part of that weight.", "These states are calculated without spin–orbit coupling, which would split Rb 4p.", "The remaining notes are on the crystal's structure and ground state.", "The crystal's structure is within 0.1 Å of space group P312.", "r²SCAN+U+rVV10 can choose the wrong magnetic order, or give one to a crystal that really has none.", "With a U, an order of the d orbitals can distort a crystal far more than it really does."], "caution": "The crystal's structure or ground state is in some doubt; see the notes after the results.", "values": {"filled_shells": {"Rb 4p": {"electrons_per_atom": 6.0, "centre_eV": -9.29, "lower_mark_eV": -9.3, "upper_mark_eV": -9.2}, "Co 3d": {"electrons_per_atom": 7.2, "centre_eV": -3.21, "lower_mark_eV": -5.0, "upper_mark_eV": -0.9}, "Mo 4d": {"electrons_per_atom": 4.5, "centre_eV": -2.56, "lower_mark_eV": null, "upper_mark_eV": -0.2}, "Cl 3p": {"electrons_per_atom": 5.5, "centre_eV": -2.39, "lower_mark_eV": -4.1, "upper_mark_eV": -0.9}}, "shares_within_0.3_eV_of_the_valence_band_top_percent": {"Cl 3p": 53, "Mo 4d": 41, "Co 3d": 4, "the rest": 2}, "shares_within_0.3_eV_of_the_conduction_band_bottom_percent": {"Co 3d": 93, "Cl 3p": 3, "Mo 4d": 1, "the rest": 2}, "shares_of_the_highest_filled_state_percent": {"Cl 3p": 55, "Mo 4d": 37, "Co 3d": 6, "the rest": 1}, "shares_of_the_lowest_empty_state_percent": {"Co 3d": 93, "Cl 3p": 3, "Mo 4d": 1, "the rest": 3}}, "structure": {"cell": {"a": 6.314, "b": 11.01, "c": 7.334, "beta": 90.04}, "sites": [["Rb", "2a", 0, 0, 0], ["Co", "2b", 0, 0.667, 0.5], ["Mo", "2b", 0, 0.3339, 0.5], ["Cl", "4c", 0.1334, 0.5015, 0.6922], ["Cl", "4c", 0.1778, 0.819, 0.6897], ["Cl", "4c", 0.1817, 0.1809, 0.691]], "relaxed_in": "r²SCAN+U+rVV10 (U = 2.3 eV on Co and 2.7 eV on Mo)", "starting_structure": "a calculated one from the Alexandria database"}, "ground_state": {"method": "r²SCAN+U+rVV10", "program": "our DFT code", "energy_above_hull_meV_per_atom": 24, "magnetic_order": "ferrimagnetic"}, "notes_on_the_results": {"notes": ["Part of Mo 4d lies far down, among the s bands, which pull its lower mark down to −6.4 eV, so that isn't given as a value.", "The highest energy at which Rb 4p holds most of the states is −9.23 eV, and the next band begins 4.20 eV above that.", "The remaining notes are on the crystal's structure and ground state.", "The crystal's relaxation began in space group P312 with 9 atoms in the primitive cell, and didn't keep that symmetry.", "The electrons with a U may settle in several states, and this is the lowest that a search found in this cell.", "The gap in r²SCAN+U+rVV10 may be too narrow, but a U on Mo or W can also open a gap in a crystal that is really a metal."]}, "run_times": {"this_property": ["Our DFT code, r²SCAN+U+rVV10 single point with density of states (9 atoms, 100 k-points, 800-point k-mesh for the density of states, spin-polarised): 80 s on 16 vCPUs (Intel Xeon)."]}}